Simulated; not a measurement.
{"formula": "AgIn3P2Se2", "space_group": "P-4m2", "property": "dielectric response", "method": {"name": "r²SCAN perturbation theory for the field, and r²SCAN+rVV10 finite displacements for the vibrations, at 0 K", "program": "dft"}, "notes": ["In our tests on crystals that have gaps under 1.5 eV and no Pb or Bi, the electronic permittivity was up to 40% off.", "The indices and the reflectance, at normal incidence, hold well below the gap and above the vibrations, and the polarisability is by Clausius and Mossotti's relation. A single permittivity is a mean over directions, and the single index and the reflectance follow from the mean electronic permittivity. The principal indices are listed lowest first, and the birefringence is their spread.", "Tensors have x along a and y in the plane of a and b, and a Born tensor is that of the atom at its site's listed position, with a row for each direction of the field. An element's sites are numbered in the structure's order.", "The listed frequencies are harmonic, at Γ and transverse, with each degenerate set given once. Stability away from Γ wasn't calculated.", "The static permittivity is for a cell that keeps its shape, so it leaves out any part from a piezoelectric strain.", "The remaining notes are on the crystal's structure and ground state.", "r²SCAN+rVV10 puts Cu's and Ag's filled d levels too high, so such a compound's gap is typically 0.6 to 1.1 eV too narrow, and can close."], "caution": "Some of these results are doubtful; see the notes after them.", "structure": {"cell": {"a": 4.175, "c": 12.172}, "sites": [["Ag", "1a", 0, 0, 0], ["In", "1d", 0, 0, 0.5], ["In", "2f", 0.5, 0.5, 0.2597], ["P", "2g", 0, 0.5, 0.3795], ["Se", "2g", 0, 0.5, 0.8686]], "relaxed_in": "r²SCAN+rVV10", "starting_structure": "a calculated one, made by putting other elements into a structure from the Materials Project or the Crystallography Open Database and relaxing it with the learned potential PET-OMat"}, "values": {"static_permittivity": 12.0, "electronic_permittivity": 9.09, "ionic_permittivity": 2.87, "refractive_index": 3.02, "principal_refractive_indices": [2.989, 3.029, 3.029], "birefringence": 0.04, "reflectance_below_the_gap": 0.252, "electronic_polarisability_Å3_per_formula_unit": 37.0, "static_permittivity_tensor": [[12.3, 0, 0], [0, 12.3, 0], [0, 0, 11.2]], "electronic_permittivity_tensor": [[9.17, 0, 0], [0, 9.17, 0], [0, 0, 8.93]], "born_charges_e": [{"site": "Ag", "mean": 1.35, "tensor": [[1.25, 0, 0], [0, 1.25, 0], [0, 0, 1.55]]}, {"site": "In1", "mean": 2.41, "tensor": [[2.53, 0, 0], [0, 2.53, 0], [0, 0, 2.19]]}, {"site": "In2", "mean": 2.69, "tensor": [[2.78, 0, 0], [0, 2.88, 0], [0, 0, 2.42]]}, {"site": "P", "mean": -2.47, "tensor": [[-2.68, 0, 0], [0, -2.48, 0], [0, 0, -2.26]]}, {"site": "Se", "mean": -2.1, "tensor": [[-2.8, 0, 0], [0, -1.48, 0], [0, 0, -2.03]]}], "infrared_active_frequencies_cm-1": [25, 49, 63, 98, 145, 145, 196, 206, 307, 316, 318], "permittivity_that_each_adds": [0.0, 0.06, 0.0, 0.04, 0.12, 0.48, 0.71, 0.29, 0.83, 0.03, 0.31], "other_optical_frequencies_cm-1": [97, 211, 329], "highest_polar_longitudinal_frequency_cm-1": 335}, "ground_state": {"method": "r²SCAN+rVV10", "program": "dft", "energy_above_hull_meV_per_atom": 12, "magnetic_order": "none"}, "notes_on_the_results": {"notes": ["The least direct gap is only 0.44 eV in r²SCAN, whose gaps are usually too narrow, so the electronic permittivity and the figures that follow from it may be too large. In our tests r²SCAN's ε∞ was 7% above measurement in GaAs, but 29% in Cu₂O, whose band edge has d states.", "Of the 2.87 that the ions add to the mean permittivity, 0.83 comes from the vibration at 307 cm⁻¹ (kinetic energy 82% P and 18% In), 0.71 from that at 196 cm⁻¹ (63% Se and 36% In) and 0.48 from that at 145 cm⁻¹ (69% Se and 30% Ag). The lowest vibration that adds 0.1 or more is at 145 cm⁻¹ (53% In, 29% Se and 17% Ag), and adds 0.12. The polar vibrations' mean frequency, weighted by what each adds and taken over inverse squares, is 200 cm⁻¹. That leaves out those under 98 cm⁻¹, which together add only 0.06.", "The lowest optical vibration's kinetic energy is 53% Ag, 25% Se and 20% In, and the highest one's 91% P."], "on_the_method": {"known_error": "In our tests against measurements, in r²SCAN, electronic permittivities over 5, in transition metals' compounds, were typically 16% too high (12 crystals), and static ones under 20 in those compounds were 13% off (10, mostly measured at room temperature)."}}, "run_times": {"this_property": ["r²SCAN+rVV10 finite-difference Γ-point phonons with their ground state (8 atoms, 243 k-points): 65 s on 16 vCPUs (AMD EPYC).", "r²SCAN DFPT permittivity and Born charges with their ground state (8 atoms, 243 k-points, 243-point k-mesh for the density and further k-points of its own for the field's response): 40 s on 16 vCPUs (AMD EPYC).", "Together these used 28 vCPU-minutes."]}}